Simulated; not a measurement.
{"formula": "La6Cu6O17", "space_group": "P312", "property": "orbital make-up of the electronic states", "method": {"name": "r²SCAN, with Löwdin's projections of the states", "program": "our DFT code", "known_error": "In our tests on 61 crystals, our DFT code and VASP agreed within 0.05 eV on a centre and 1 point on a share nine times in ten, but another choice of orbitals often changes a share by 10 to 60% of itself, and typically moves a centre by 0.1 eV, or by 0.3 for an early metal's d and 0.7 for a metal's p."}, "notes": ["Our DFT code projects the states on free atoms' orbitals, made orthogonal by Löwdin's method, and our own script averages over energy, so counts and shares are approximate.", "A shell's centre is the mean energy of the middle 80% of its filled states, over all its element's atoms, and its marks are the means around their 10% and 90% points. Its count includes its share of the bonds, so a formally empty shell has one too.", "What a shell has below the lowest energy that is counted, as in the 2s bands of N, O and F, is left out, so its count can be short.", "Energies are from the Fermi level, and states are counted down to −12 eV. A shell may have gaps between its marks, so its centre is a mean and needn't be a level. Weight in a distant band can pull a mark far out, and the centre too.", "Densities of states are of both spins, and are converged to about 5%, except beside narrow peaks and in dips. Those at the Fermi level are averaged over about 0.1 eV, so beside a steep edge they take in its tail.", "The rest of the states lies in shells that aren't named, such as most elements' outer s, or in no orbital, as between the atoms. Most metals' empty p shells aren't projected on, so their neighbours' counts and shares take in part of that weight.", "The d shell of La is wide enough to take in part of the neighbours' states, so its weight in the filled states and at the Fermi level can be too high.", "The f shell of La is empty in the free atom, so its count is mixed in from other states, and its weight in the filled states and at the Fermi level depends much on the projection."], "caution": "The crystal's structure or ground state is in some doubt; see the notes after the results.", "structure": {"cell": {"a": 6.682, "c": 10.476}, "sites": [["La", "2g", 0, 0, 0.2058], ["La", "2h", "1/3", "2/3", 0.2547], ["La", "2i", "2/3", "1/3", 0.2768], ["Cu", "3j", 0.503, 0.497, 0], ["Cu", "3k", 0.1613, 0.8387, 0.5], ["O", "1a", 0, 0, 0], ["O", "1b", 0, 0, 0.5], ["O", "1c", "1/3", "2/3", 0], ["O", "1d", "1/3", "2/3", 0.5], ["O", "1e", "2/3", "1/3", 0], ["O", "6l", 0.0042, 0.3213, 0.3557], ["O", "6l", 0.3767, 0.0108, 0.8442]], "relaxed_in": "r²SCAN", "starting_structure": "a calculated one from the Alexandria database"}, "values": {"filled_shells": {"La 5d": {"electrons_per_atom": 1.2, "centre_eV": -2.98, "lower_mark_eV": -5.2, "upper_mark_eV": -1.1}, "La 4f": {"electrons_per_atom": 0.2, "centre_eV": -1.85, "lower_mark_eV": -4.2, "upper_mark_eV": -0.7}, "Cu 3d": {"electrons_per_atom": 9.1, "centre_eV": -3.27, "lower_mark_eV": -5.3, "upper_mark_eV": -1.5}, "O 2p": {"electrons_per_atom": 4.8, "centre_eV": -2.83, "lower_mark_eV": -5.5, "upper_mark_eV": -1.0}}, "states_at_the_fermi_level_per_eV_per_atom": 0.14, "mean_states_per_eV_per_atom_in_ranges_from_the_fermi_level": {"−1.5 to 0 eV": 0.69, "−0.3 to 0 eV": 0.12, "0 to 0.3 eV": 0.21, "0 to 1.5 eV": 0.23}, "shares_at_the_fermi_level_percent": {"O 2p": 48, "Cu 3d": 40, "La 5d": 2, "La 4f": 1, "the rest": 8}, "states_at_the_fermi_level_per_eV_per_atom_of_its_element": {"La 5d": 0.014, "La 4f": 0.009, "Cu 3d": 0.28, "O 2p": 0.12}}, "ground_state": {"method": "r²SCAN", "program": "our DFT code", "energy_above_hull_meV_per_atom": 81, "magnetic_order": "none"}, "notes_on_the_results": {"notes": ["Within 1.5 eV of the Fermi level the density of states, per eV and atom and averaged over about 0.1 eV, is highest (1.50) at −1.10 eV. It stays above half of that from −1.68 to −0.93 eV, which reaches beyond those 1.5 eV. Within 1.5 eV of the Fermi level it is lowest (0.000) at the upper end of that range.", "The remaining notes are on the crystal's structure and ground state.", "Another structure of this formula, one from the Materials Project in space group C2/m, lies 12 meV per atom below the crystal.", "By the formula's charges, there are holes on its Cu or its anions, which r²SCAN may spread too far. So the real crystal may have moments or a gap, as most other salts with such holes do in our calculations."]}, "run_times": {"this_property": ["Our DFT code, r²SCAN single point with density of states (29 atoms, 144 k-points, 1,008-point k-mesh for the density of states): 2.2 min on 16 vCPUs (AMD EPYC)."]}}